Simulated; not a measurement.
{"formula": "WFe4Ge", "space_group": "Imma", "property": "plasma frequency and Fermi velocity", "method": {"name": "r²SCAN", "program": "The DFT code and BoltzTraP2 26.3.1", "known_error": "In our tests on 28 metals, its plasma frequencies missed the measured ones by 13% in the median and were mostly too high, most of all in the magnets Fe and FeSn, at 1.7 and 2.6 times the measured."}, "notes": ["BoltzTraP2 interpolated the bands from 324 irreducible k-points. The sums over the Fermi surface are at 300 K, without spin–orbit coupling. The plasma frequency is Drude's, unscreened. All electrons are taken to have one mean free path λ, which isn't calculated. Correlations that make electrons heavier are left out.", "These are the figures of the magnetic order that is given, and can change much with that order.", "The remaining notes are on the crystal's structure and ground state.", "r²SCAN puts the magnetic metals Cr, Fe and Co too low in energy beside many of their compounds, so one that has been made can seem unstable, most of all where that element is among its competing phases.", "r²SCAN can give a metal moments that are too large, or that the real one lacks, and can choose the wrong order."], "caution": "The crystal's structure or ground state is in some doubt; see the notes after the results.", "structure": {"cell": {"a": 4.184, "b": 8.535, "c": 8.524}, "sites": [["W", "4e", 0, 0.25, 0.1203], ["Fe", "8h", 0, 0.0752, 0.3721], ["Fe", "8h", 0, 0.0838, 0.873], ["Ge", "4e", 0, 0.25, 0.6085]], "relaxed_in": "r²SCAN", "starting_structure": "a calculated one from the Alexandria database"}, "values": {"plasma_frequency_eV": 2.36, "rms_fermi_velocity_1e5_m_per_s": 2.3, "resistivity_times_mean_free_path_1e-16_ohm_m2": 22.2, "lowest_plasma_frequency_eV": 1.68, "highest_plasma_frequency_eV": 2.97, "resistivity_times_mean_free_path_along_best_axis_1e-16_ohm_m2": 15.5, "resistivity_times_mean_free_path_along_worst_axis_1e-16_ohm_m2": 35.4}, "ground_state": {"method": "r²SCAN", "program": "dft", "energy_above_hull_meV_per_atom": 103, "magnetic_order": "antiferromagnetic"}, "notes_on_the_results": {"notes": ["The plasma frequency is 2.97 eV along a, 2.25 along c and 1.68 along b, with a root mean square of 2.36. On their own k-mesh, these sums have 0.51 states per eV and atom at the Fermi level.", "The resistivity times λ is 15.5 × 10⁻¹⁶ Ω m² along a, 23.7 along c and 35.4 along b, with a harmonic mean of 22.2.", "The remaining notes are on the crystal's structure and ground state.", "Against the structure on which the magnetic orders were first compared, the lowest one's relaxation strains the crystal by up to 1.7% and shifts atoms by up to 0.10 Å."]}, "run_times": {"this_property": ["r²SCAN single point with band energies, 8 runs (24 atoms, 300 k-points, spin-polarised): from 93 s (bands at 60 k-points) to 4.6 min (bands at 160 k-points) on 16 vCPUs (Intel Xeon), summing to 20 min.", "BoltzTraP2, band interpolation and Boltzmann transport, 3 runs (24 atoms, 24 bands): from 5 s (324 irreducible k-points) to 7 s (135 irreducible k-points) on 4 vCPUs (AMD EPYC), summing to 19 s.", "Together these used 5.5 vCPU-hours."]}}